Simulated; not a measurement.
{"formula": "Lu2Si2O7", "space_group": "C2/m", "property": "point defect", "of": {"defect": "interstitial Lu"}, "method": {"name": "r²SCAN supercell at one k-point, searched from several starting structures in PBEsol, relaxed in VASP, given its energies by single points in our DFT code, corrected for its size, and set against HSE06's band edges, with VASP's changes of energy in a larger supercell of 132 atoms", "program": "VASP 6.6.1 for the supercells' structures, with our DFT code for their energies, our DFT code for the band edges and the permittivity, and pydefect 0.10.1 for the correction", "known_error": "This sort of defect wasn't checked systematically, but donors' levels deeper than 0.1 eV were 0.4 eV from measured ones on average, and anion vacancies' 0.6 eV; formation energies were 0.5 eV off for Schottky and Frenkel pairs, nearly all in halides, and a like calculation of neutral oxygen vacancies was 0.8 eV off; those tests had no larger supercell. All those tests but the oxygen vacancies' had VASP's energies for the supercells, and not our DFT code's. The cells weren't relaxed again in our DFT code, which would usually change the energies only slightly. A capture's relaxation and emission peak are more sensitive to that."}, "notes": ["Charges from +3 to +1 were calculated, in a supercell of 66 atoms whose images lie 9.5 Å apart. There, at one mean-value k-point, away from Γ, VASP relaxed 21 defect structures with PBEsol, and then, with r²SCAN, the best at each charge that the defect held. A relaxation stops, often at its first step in the second functional, once it is predicted to gain under 4 meV more in the first or 8 meV in the second, and that gain is counted. One that runs out of steps may have up to 50 meV left. The size correction (after Kumagai and Oba) uses a static permittivity of 7.8 to 9.3 by axis.", "The remaining notes are on the crystal's structure and ground state.", "The gap in r²SCAN is typically 20 to 30% too narrow, by our tests."], "caution": "Some of these results are doubtful; see the notes after them.", "structure": {"cell": {"a": 6.758, "b": 8.831, "c": 4.727, "beta": 102.09}, "sites": [["Lu", "4g", 0, 0.3076, 0], ["Si", "4i", 0.22, 0, 0.4113], ["O", "2c", 0, 0, 0.5], ["O", "4i", 0.3846, 0, 0.7153], ["O", "8j", 0.2362, 0.1515, 0.2197]], "relaxed_in": "r²SCAN", "starting_structure": "a measured one from the Crystallography Open Database"}, "values": {"host_band_gap_eV": 6.54, "stable_charges": [3, 2, 1, 0], "further_charges_may_be_stable": true, "transition_levels": [{"charges": "+3/+2", "above_valence_band_eV": 4.28, "below_conduction_band_eV": 2.25}, {"charges": "+2/+1", "above_valence_band_eV": 5.11, "below_conduction_band_eV": 1.43}, {"charges": "+1/0", "above_valence_band_eV": null, "below_conduction_band_eV": null}], "formation_energy_with_fermi_level_at_valence_band_top_eV": {"+3": -8.08, "+2": -3.8, "+1": 1.31, "0": null}, "formation_energy_with_fermi_level_in_mid_gap_eV": 1.72, "growth_for_these_energies": {"favours_the_defect": "most", "chemical_potentials_from_elements_at_0_K_eV": {"Lu": -2.76}, "in_equilibrium_with": ["elemental Si", "solid Lu₂SiO₅ from the Materials Project"]}, "opposite_growth": {"chemical_potentials_from_elements_at_0_K_eV": {"Lu": -8.45}, "in_equilibrium_with": ["O₂ gas at 1000 K and 1 bar", "solid SiO₂ from the Materials Project"], "adds_to_formation_energy_eV": 5.69}, "unpaired_electrons": {"+3": 0, "+2": 1, "+1": 0}}, "ground_state": {"method": "r²SCAN", "program": "our DFT code", "energy_above_hull_meV_per_atom": 0, "magnetic_order": "none"}, "notes_on_the_results": {"notes": ["Aligned by the mean electrostatic potential, HSE06's valence-band top lies 0.88 eV below r²SCAN's, and its conduction-band bottom 0.34 eV above r²SCAN's, whose gap is 5.31 eV with the supercell's settings. Unless it is said below, a deep level stays put while those edges move, so its depth changes by that edge's shift.", "The formation energies and levels are from single points in our DFT code with r²SCAN, at the same k-point, on the structures that VASP relaxed: the perfect cell's and the defect's at charges of +3, +2 and +1. The elements' energies are our DFT code's too, as the chemical potentials are. The structures, the spins, the orbitals that decide which states count, the band masses, the changes in the larger supercell and the relaxation that follows a capture are VASP's. So are r²SCAN's own gap and band edges above, and the energy by which the perfect crystal traps a carrier, which therefore compares only roughly with the energies here.", "With r²SCAN, VASP also relaxed the states that are stable or nearly so in a larger supercell, of 132 atoms whose images lie 12.6 Å apart, and corrected them likewise. That changed their energies by −0.52 eV at +3, +0.07 eV at +2 and +0.35 eV at +1. The results include those changes, while the structures, the relaxation that follows a capture and any other state's energy are the first cell's. Counting from the valence-band top, the first cell alone gave (+3/+2) at 3.69 eV; (+2/+1) at 4.83 eV; (+1/0) not settled. A still larger cell might move (+3/+2), (+2/+1) and the formation energy by up to as much again, either way.", "The level (+1/0) isn't settled: at a charge of 0, its electron might trap itself in so polar a crystal, and no distortion that would trap it was calculated. It isn't known whether the defect can turn negative.", "At a charge of +3, it has 7 O at 2.15 to 2.40 Å, and one Lu atom has moved 0.7 Å away from it. At a charge of +2, with one unpaired electron and 76% of the atoms' spin on two Lu, it has 7 O at 2.20 to 2.47 Å, and one Lu atom has moved 0.9 Å away from it. At a charge of +1, it has 7 O at 2.23 to 2.56 Å, and one Lu atom has moved 0.9 Å away from it.", "From its element at 0 K, whatever else that would form, it costs 2.76 eV less.", "No figures are given for its capture of a hole at a charge of +2, since the larger supercell changed the energies of the two charges very unequally, but the atoms' relaxation between them was calculated only in the smaller one.", "At a charge of +1 at least one starting structure didn't settle, or rearranged the whole cell, and is left out.", "These further numbers aren't settled. With a calculated band mass of 0.48 free-electron masses, a hydrogen-like model would bind the electron at a charge of 0 by roughly 0.092 eV.", "These numbers aren't settled, and are only for information. With the Fermi level at the valence-band top, the formation energy came out at 7.75 eV or less at a charge of 0. A bound isn't a run's energy, but that of the next charge with a weakly bound carrier added.", "O₂ is taken as no richer than at 1000 K and 1 bar, and all else is at 0 K. With the Fermi level less than 2.69 eV above the valence-band top its energy is below zero, so it would form until it had pushed the Fermi level back.", "The size correction reaches 2.5 eV in the first supercell, so the energy at a charge of +3 is less sure. Each charge's spin was chosen in PBEsol, at a k-point that splits degenerate levels, so a higher one may be the true one. Only its likeliest places were calculated, so a lower one may have been missed. Only the nearest neighbours are listed, so longer bonds may be left out. HSE06 often makes so wide a gap too narrow, by a few tenths of an eV or, in the widest, by over 2 eV, so levels may lie further from one edge or both than is given, and one just inside the true gap may be missed. The edges' error also passes into the formation energies of charged states, and of those with a shallow or localised carrier."]}, "run_times": {"this_property": ["Our DFT code, r²SCAN single point, 5 runs: from 6 s (11 atoms, 75 k-points) to 1.7 min (67 atoms, 1 k-point, spin-polarised, charged cell) on 4 vCPUs (Intel Xeon), summing to 4.1 min.", "Our DFT code, HSE06 single point with band energies (11 atoms, 36 k-points, bands at 4 k-points): 41 s on 16 vCPUs (AMD EPYC).", "Our DFT code, r²SCAN single point with band energies (11 atoms, 144 k-points, bands at 4 k-points): 12 s on 4 vCPUs (AMD EPYC).", "Our DFT code, r²SCAN DFPT Γ-point phonons, permittivity and Born charges with their ground state (11 atoms, 75 k-points, further k-points of its own for the field's response): 27 s on 16 vCPUs (AMD EPYC).", "pydefect, finite-size charge corrections, 29 runs: 2 to 3 s each on 4 vCPUs, summing to 69 s.", "Its runs, timed or not, include those on the perfect crystal, and any on an element, but not those behind its hull of competing phases."]}}